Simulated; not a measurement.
{"formula": "AlSb", "space_group": "F-43m", "property": "a dopant's or impurity's charge states, levels and formation energy", "of": {"defect": "Zr on Al's site"}, "series": ["Guests on Al's site in AlSb (F-43m)", "Zr on Al's site in different crystals"], "results": {"r²SCAN+rVV10": {"method": {"name": "r²SCAN+rVV10 supercell at one k-point, searched from several starting structures in PBEsol, corrected for its size, and set against HSE06's band edges, with the energies of the states that are stable or nearly so from a larger supercell of 128 atoms at four k-points", "program": "VASP 6.6.1 for the supercells and the alignment of the band edges, and our DFT code for the host's permittivities, gap in HSE06 and competing phases, with our own scripts for the search, the relaxations and the size correction", "known_error": "As it's run here, against 33 measured levels of 4d and 5d metals on a site (21 in Si or Ge), this method was 0.18 eV off on average, or 14% of the gap (35% at worst), and mostly too high, where guessing mid-gap is 26% off. Any that it didn't find in the gap (5) count as at its edge. That passed our mark. As it's run here, 16 levels of single donors were 0.12 eV from measured ones on average, or 39% of their mean depth. It gave no value for 4 more, which may be the harder ones. The tests of the method as it's run here weren't blind: the calculation, and our rules for which values count, were refined after results on those cases had been seen, though nothing was fitted to them. With earlier builds and no larger supercell, a blind test missed our pass mark on 20 donors, whose depths were 0.15 eV from measured ones on average (75% of the mean depth). Formation energies were checked only for 8 interstitial 3d metals in Si, and were 0.43 eV (16%) from measured ones on average, and mostly too low.", "formation_energies": "They are VASP's, all lowered by 0.01 eV, which is our DFT code's difference from it on single points at a charge of +1, each with its own elements. That is because VASP's PAW files here are lighter."}, "values": {"host_band_gap_in_HSE06_eV": 1.76, "stable_charges": [1, 0, -1], "transition_levels": [{"charges": "+1/0", "above_valence_band_eV": 0.94, "below_conduction_band_eV": 0.81}, {"charges": "0/-1", "above_valence_band_eV": 1.3, "below_conduction_band_eV": 0.45}], "formation_energy_with_fermi_level_at_valence_band_top_eV": {"+1": 1.64, "0": 2.59, "-1": 3.89, "-2": 5.71, "-3": 8.07}, "formation_energy_with_fermi_level_in_mid_gap_eV": 2.52, "growth_for_these_energies": {"favours_the_defect": "most", "chemical_potentials_from_elements_at_0_K_eV": {"Zr": -1.57, "Al": -0.27}, "in_equilibrium_with": ["solid Zr₂AlSb₃ from Alexandria"]}, "unpaired_electrons": {"+1": 0, "0": 1, "-1": 2}, "capture_of_a_carrier": {"check_of_the_relaxation_energy": {"method": "r²SCAN+rVV10 in VASP, on its own structures, corrected for each cell's size", "in_the_first_supercell_at_one_k_point_eV": 0.08, "in_128_atoms_with_four_k_points_eV": 0.07}, "charge_before": 0, "captures": "hole", "zero_phonon_line_eV": 0.94, "relaxation_energy_eV": 0.08, "mean_phonon_energy_meV": null, "huang_rhys_factor": null, "classical_barrier_to_nonradiative_capture_eV": null, "emission_peak_if_radiative_eV": 0.86, "emission_width_at_300_K_eV": 0.16}}, "bader_charges": {"method": "Bader's partition of r²SCAN+rVV10's density in our DFT code, on VASP's structures and spins, in units of e. They are usually much smaller than formal charges.", "by_the_cell's_charge": {"+1": {"guest": 1.58, "atom_that_it_replaces": 1.84, "nearest_neighbours": [{"element": "Sb", "count": 4, "mean_charge": -1.66, "in_the_perfect_crystal": -1.84}]}, "0": {"guest": 1.41, "atom_that_it_replaces": 1.84, "nearest_neighbours": [{"element": "Sb", "count": 4, "mean_charge": -1.74, "in_the_perfect_crystal": -1.84}]}, "−1": {"guest": 1.2, "atom_that_it_replaces": 1.84, "nearest_neighbours": [{"element": "Al", "count": 3, "mean_charge": 1.59, "in_the_perfect_crystal": 1.84}, {"element": "Sb", "count": 6, "mean_charge": -1.72, "in_the_perfect_crystal": -1.84}]}}}, "second_code": {"method": "Our DFT code repeated the stable states in r²SCAN+rVV10 as single points on VASP's structures and spins, with its own PAW files and its own energies of the elements. It then searched each for a lower electronic state, with the spin free and the atoms held. The structures, the band edges, any change in a larger supercell and any hydrogen-like estimate are taken from the first calculation, so those aren't checked.", "levels_above_valence_band": {"(+1/0)": {"VASP_eV": 0.94, "dft_eV": 0.95, "difference_as_percent_of_the_gap": 0.5}, "(0/−1)": {"VASP_eV": 1.3, "dft_eV": 1.35, "difference_as_percent_of_the_gap": 2.6}}, "formation_energy_from_the_elements_in_mid_gap": {"VASP_eV": 1.22, "dft_eV": 1.22, "difference_as_percent": -0.6}, "search_by_charge": {"+1": "It found no state more than 0.05 eV lower.", "0": "It found no state more than 0.05 eV lower.", "−1": "It found no state more than 0.05 eV lower."}}, "g0w0": {"method": "Our DFT code ran G₀W₀ from r²SCAN, without spin–orbit coupling, on the host's own cell, with a k-mesh of 4×4×4, and on the defect's closed shells, with the supercell's 54 sites and one k-point. A closed shell's quasiparticle gives the level with the atoms held, and our own code corrects that for the cell's size, taking its charge as a point. VASP's energy of the relaxation that follows is added where an electron leaves, and subtracted where one arrives. A level that takes several electrons at once is the mean of its steps. These levels weren't converged in the cell's size or checked against measurements, and a d or f level can depend strongly on the functional from which G₀W₀ starts.", "host's_gap_eV": 1.95, "levels": {"(+1/0)": {"r²SCAN+rVV10's_level_as_percent_of_HSE06's_gap": 54, "G₀W₀'s_level_above_its_valence_band_eV": 1.1, "as_percent_of_its_gap": 56, "steps": [{"from_charge": 1, "to_charge": 0, "G₀W₀'s_level_with_the_atoms_held_eV": 1.2, "r²SCAN+rVV10's_relaxation_energy_eV": 0.08, "change_in_a_larger_supercell_eV": -0.02}]}}}}, "HSE06": {"method": {"name": "HSE06 supercell at one k-point, with the atoms relaxed from where r²SCAN+rVV10 left them after a search in PBEsol, and corrected for its size, with r²SCAN+rVV10's changes of energy in a larger supercell of 128 atoms at four k-points", "program": "Our DFT code, after the semilocal runs in VASP 6.6.1, with our own scripts for the search, the relaxations and the size correction", "known_error": "As it's run here, against 33 measured levels of 4d and 5d metals on a site (21 in Si or Ge), this method was 0.12 eV off on average, or 10% of the gap (32% at worst), and mostly too high, where guessing mid-gap is 26% off. Any that it didn't find in the gap (6) count as at its edge. That passed our mark. As it's run here, 19 levels of single donors were 0.10 eV from measured ones on average, or 32% of their mean depth. It gave no value for 1 more, which may be the harder ones. The tests of the method as it's run here weren't blind: the calculation, and our rules for which values count, were refined after results on those cases had been seen, though nothing was fitted to them. With an earlier build of VASP, no larger supercell and the atoms held, a blind test missed our pass mark on 20 donors, whose depths were 0.13 eV from measured ones on average (59% of the mean depth)."}, "values": {"host_band_gap_eV": 1.76, "stable_charges": [1, 0, -1], "transition_levels": [{"charges": "+1/0", "above_valence_band_eV": 0.8, "below_conduction_band_eV": 0.96}, {"charges": "0/-1", "above_valence_band_eV": 1.38, "below_conduction_band_eV": 0.38}], "capture_of_a_carrier": {"check_of_the_relaxation_energy": {"method": "r²SCAN+rVV10 in VASP, on its own structures, corrected for each cell's size", "in_the_first_supercell_at_one_k_point_eV": 0.08, "in_128_atoms_with_four_k_points_eV": 0.07}, "charge_before": 1, "captures": "electron", "zero_phonon_line_eV": 0.96, "relaxation_energy_eV": 0.08, "mean_phonon_energy_meV": null, "huang_rhys_factor": null, "classical_barrier_to_nonradiative_capture_eV": null, "emission_peak_if_radiative_eV": 0.88, "emission_width_at_300_K_eV": 0.15}}}, "DD-RSH-CAM": {"method": {"name": "DD-RSH-CAM supercell at one k-point, with the atoms relaxed from where r²SCAN+rVV10 left them after a search in PBEsol, and corrected for its size, with r²SCAN+rVV10's changes of energy in a larger supercell of 128 atoms at four k-points", "program": "Our DFT code, after the semilocal runs in VASP 6.6.1, with our own scripts for the search, the relaxations and the size correction", "known_error": "As it's run here, against 31 measured levels of 4d and 5d metals on a site (21 in Si or Ge), this method was 0.17 eV off on average, or 13% of the gap (32% at worst), and mostly too high, where guessing mid-gap is 25% off. Any that it didn't find in the gap (6) count as at its edge. That passed our mark. It gave no value for 2 more. As it's run here, 20 levels of single donors were 0.15 eV from measured ones on average, or 50% of their mean depth, and mostly too deep. The tests of the method as it's run here weren't blind: the calculation, and our rules for which values count, were refined after results on those cases had been seen, though nothing was fitted to them. With an earlier build of VASP, no larger supercell and the atoms held, a blind test missed our pass mark on 17 donors, whose depths were 0.19 eV from measured ones on average (79% of the mean depth)."}, "values": {"host_band_gap_eV": 1.79, "stable_charges": [1, 0, -1, -2], "transition_levels": [{"charges": "+1/0", "above_valence_band_eV": 0.83, "below_conduction_band_eV": 0.96}, {"charges": "0/-1", "above_valence_band_eV": 1.3, "below_conduction_band_eV": 0.5}, {"charges": "-1/-2", "above_valence_band_eV": 1.77, "below_conduction_band_eV": 0.02}], "capture_of_a_carrier": {"check_of_the_relaxation_energy": {"method": "r²SCAN+rVV10 in VASP, on its own structures, corrected for each cell's size", "in_the_first_supercell_at_one_k_point_eV": 0.08, "in_128_atoms_with_four_k_points_eV": 0.07}, "charge_before": 1, "captures": "electron", "zero_phonon_line_eV": 0.96, "relaxation_energy_eV": 0.08, "mean_phonon_energy_meV": null, "huang_rhys_factor": null, "classical_barrier_to_nonradiative_capture_eV": null, "emission_peak_if_radiative_eV": 0.88, "emission_width_at_300_K_eV": 0.15}}}}, "formation_energy_from_the_elements_in_mid_gap": {"about": "The guest comes from its element at 0 K, and any atom that it replaces returns to its own, so no compound limits their chemical potentials. The Fermi level is in the middle of HSE06's gap, and each method has its own lowest charge there. The elements have r²SCAN's structures and magnetic orders in each method, but for weak moments and moves worth under 0.05 eV, and any change that r²SCAN found in a larger supercell is added in each. Unless it's noted otherwise, the r²SCAN and rev-vdW-DF2 values are VASP's, shifted by our DFT code's difference from it on single points in r²SCAN. The HSE06 value comes from the same code and supercells as its levels, with no dispersion forces. The rev-vdW-DF2 value comes from single points in VASP on r²SCAN's structures and spins, at each charge within 0.5 eV of the lowest in r²SCAN. HSE06's and rev-vdW-DF2's formation energies haven't been checked against measurements. The charge in mid-gap is +1 in r²SCAN+rVV10, 0 in HSE06, +1 in rev-vdW-DF2. HSE06's value rests on elemental Zr, and a hybrid is poorly suited to a metal with partly filled d bands.", "r²SCAN+rVV10": {"program": "VASP, shifted towards our DFT code", "charge": 1, "energy_eV": 1.22}, "HSE06": {"program": "our DFT code", "charge": 0, "energy_eV": 1.37, "by_charge_with_fermi_level_at_valence_band_top_eV": {"+1": 0.57, "0": 1.37, "−1": 2.75}}, "rev-vdW-DF2": {"program": "VASP, shifted towards our DFT code", "charge": 1, "energy_eV": 1.47}, "agreement": {"on_the_sign": "they agree", "spread_eV": 0.25, "spread_as_percent_of_the_mean_size": 18}}, "explaining_quantities": {"about": "These are for the first supercell, and the charges that came out stable, except those whose energy is only an estimate. Each functional relaxes from the last one's structure, and stops once it's predicted to gain under 8 meV more (16 in r²SCAN, after its first step), so distances may be a few hundredths of an Å off its own minimum, or still the last one's. One k-point can split bonds that should be equal, by as much as 6% for a soft centre in a narrow gap, and so a splitting of that size doesn't show a real distortion. A guest's move off its site may be false too. Orbitals are Kohn–Sham ones at the supercell's one k-point, which misses the band edges, and count from that functional's own valence-band top with no correction for the cell's charge, so they aren't transition levels. The nearest atoms needn't all be bonded.", "host_band_edges_on_r²SCAN+rVV10's_structure_with_the_mean_potentials_aligned": {"r²SCAN+rVV10": {"valence_band_top_eV": 0.0, "conduction_band_bottom_eV": 1.42}, "HSE06": {"valence_band_top_eV": -0.26, "conduction_band_bottom_eV": 1.49}}, "host_static_permittivity_in_r²SCAN_principal_values": [11.5, 11.5, 11.5], "r²SCAN+rVV10": {"moments_and_shares": "within VASP's atomic spheres", "nearest_atoms_of_the_replaced_atom_Å": {"Sb": [2.67, 2.67, 2.67, 2.67]}, "by_charge": {"+1": {"nearest_atoms_Å": {"Sb": [2.81, 2.81, 2.81, 2.82]}, "largest_move_of_a_host_atom_Å": 0.24, "the_cell's_moment_μB": 0, "highest_filled_orbital": {"eV": -0.22, "percent_on_the_guest": 5}, "lowest_empty_orbital": {"eV": 0.96, "percent_on_the_guest": 81}}, "0": {"nearest_atoms_Å": {"Sb": [2.81, 2.81, 2.83, 2.83]}, "guest_off_its_site_Å": 0.15, "largest_move_of_a_host_atom_Å": 0.23, "the_cell's_moment_μB": 1, "moment_on_the_guest_μB": 0.6, "highest_filled_orbital": {"eV": 0.77, "percent_on_the_guest": 82}, "lowest_empty_orbital": {"eV": 1.26, "percent_on_the_guest": 78}}, "-1": {"nearest_atoms_Å": {"Al": [2.87, 2.9, 2.9], "Sb": [2.91, 2.91, 2.92, 3.21, 3.21, 3.21]}, "guest_off_its_site_Å": 2.41, "largest_move_of_a_host_atom_Å": 0.46, "the_cell's_moment_μB": 2, "moment_on_the_guest_μB": 0.86, "highest_filled_orbital": {"eV": 0.66, "percent_on_the_guest": 60}, "lowest_empty_orbital": {"eV": 1.4, "percent_on_the_guest": 71}}}}, "HSE06": {"moments_and_shares": "Hirshfeld's and Voronoi's, in our DFT code", "nearest_atoms_of_the_replaced_atom_Å": {"Sb": [2.67, 2.67, 2.67, 2.67]}, "by_charge": {"+1": {"nearest_atoms_Å": {"Sb": [2.78, 2.78, 2.8, 2.8]}, "largest_move_of_a_host_atom_Å": 0.21, "the_cell's_moment_μB": 0, "highest_filled_orbital": {"eV": -0.27, "percent_on_the_guest": 2}, "lowest_empty_orbital": {"eV": 1.35, "percent_on_the_guest": 56}}, "0": {"no_atom_moved_in_this_functional": true, "nearest_atoms_Å": {"Sb": [2.79, 2.79, 2.81, 2.82]}, "guest_off_its_site_Å": 0.15, "largest_move_of_a_host_atom_Å": 0.21, "the_cell's_moment_μB": 1, "moment_on_the_guest_μB": 0.74, "highest_filled_orbital": {"eV": 0.6, "percent_on_the_guest": 61}, "lowest_empty_orbital": {"eV": 1.72, "percent_on_the_guest": 47}}, "-1": {"no_atom_moved_in_this_functional": true, "nearest_atoms_Å": {"Al": [2.87, 2.9, 2.9], "Sb": [2.91, 2.91, 2.92, 3.21, 3.21, 3.21]}, "guest_off_its_site_Å": 2.41, "largest_move_of_a_host_atom_Å": 0.46, "the_cell's_moment_μB": 2, "moment_on_the_guest_μB": 1.07, "highest_filled_orbital": {"eV": 0.68, "percent_on_the_guest": 37}, "lowest_empty_orbital": {"eV": 1.81, "percent_on_the_guest": 23}}}}, "DD-RSH-CAM": {"moments_and_shares": "Hirshfeld's and Voronoi's, in our DFT code", "nearest_atoms_of_the_replaced_atom_Å": {"Sb": [2.67, 2.67, 2.67, 2.67]}, "by_charge": {"+1": {"nearest_atoms_Å": {"Sb": [2.78, 2.78, 2.79, 2.8]}, "largest_move_of_a_host_atom_Å": 0.21, "the_cell's_moment_μB": 0, "highest_filled_orbital": {"eV": -0.27, "percent_on_the_guest": 3}, "lowest_empty_orbital": {"eV": 1.43, "percent_on_the_guest": 55}}, "0": {"no_atom_moved_in_this_functional": true, "nearest_atoms_Å": {"Sb": [2.79, 2.79, 2.81, 2.82]}, "guest_off_its_site_Å": 0.15, "largest_move_of_a_host_atom_Å": 0.21, "the_cell's_moment_μB": 1, "moment_on_the_guest_μB": 0.74, "highest_filled_orbital": {"eV": 0.55, "percent_on_the_guest": 60}, "lowest_empty_orbital": {"eV": 1.76, "percent_on_the_guest": 46}}, "-1": {"nearest_atoms_Å": {"Al": [2.88, 2.91, 2.91], "Sb": [2.9, 2.9, 2.91, 3.2, 3.2, 3.2]}, "guest_off_its_site_Å": 2.41, "largest_move_of_a_host_atom_Å": 0.48, "the_cell's_moment_μB": 2, "moment_on_the_guest_μB": 1.05, "highest_filled_orbital": {"eV": 0.65, "percent_on_the_guest": 36}, "lowest_empty_orbital": {"eV": 1.86, "percent_on_the_guest": 22}}, "-2": {"nearest_atoms_Å": {"Al": [2.81, 2.85, 2.85], "Sb": [2.97, 2.97, 2.98, 3.1, 3.1, 3.1]}, "guest_off_its_site_Å": 2.56, "largest_move_of_a_host_atom_Å": 0.5, "the_cell's_moment_μB": 3, "moment_on_the_guest_μB": 1.45, "highest_filled_orbital": {"eV": 1.13, "percent_on_the_guest": 44}, "lowest_empty_orbital": {"eV": 2.01, "percent_on_the_guest": 14}}}}}, "structure": {"host": {"relaxed_in": "r²SCAN+rVV10", "relaxed_by": "our DFT code", "cell": {"a": 6.158}, "sites": [["Al", "4a", 0, 0, 0], ["Sb", "4c", 0.25, 0.25, 0.25]], "starting_structure": "a measured one from the Crystallography Open Database"}, "defect_in_r²SCAN+rVV10": {"supercell_vectors_Å": [[9.237, 0.0, -9.237], [0.0, 9.237, -9.237], [9.237, 9.237, 0.0]], "the_16_nearest_atoms_from_the_guest_by_charge_Å": {"+1": [["Sb", -1.65, -1.49, 1.72], ["Sb", 1.72, -1.49, -1.64], ["Sb", -1.54, 1.79, -1.53], ["Sb", 1.57, 1.74, 1.57], ["Al", -3.1, -2.95, 0.01], ["Al", 0.01, -2.95, -3.1], ["Al", 0.06, -2.95, 3.17], ["Al", 3.17, -2.96, 0.06], ["Al", -3.07, 0.17, -3.07], ["Al", 3.12, 0.17, 3.12], ["Al", 3.16, 0.23, -3.09], ["Al", -3.09, 0.23, 3.16], ["Al", 0.06, 3.28, -3.06], ["Al", -3.07, 3.28, 0.07], ["Al", 0.01, 3.26, 3.12], ["Al", 3.12, 3.26, 0.0]], "0": [["Sb", -1.68, -1.52, 1.66], ["Sb", 1.69, -1.51, -1.66], ["Sb", -1.56, 1.77, -1.56], ["Sb", 1.58, 1.76, 1.56], ["Al", 0.0, -2.97, 3.11], ["Al", 0.01, -2.97, -3.12], ["Al", -3.13, -2.98, -0.01], ["Al", 3.14, -2.98, 0.0], ["Al", -3.07, 0.16, -3.08], ["Al", 3.09, 0.17, 3.08], ["Al", -3.11, 0.18, 3.1], ["Al", 3.11, 0.18, -3.11], ["Al", -0.01, 3.24, 3.08], ["Al", -3.08, 3.24, 0.01], ["Al", 3.09, 3.24, -0.02], ["Al", 0.02, 3.24, -3.09]], "-1": [["Al", -1.68, 1.62, -1.68], ["Al", -1.76, -1.73, 1.53], ["Al", 1.54, -1.73, -1.76], ["Sb", -0.11, -0.08, 2.91], ["Sb", 2.91, -0.08, -0.11], ["Sb", 0.02, 2.92, 0.02], ["Sb", -0.13, -3.2, -0.13], ["Sb", -3.21, -0.09, -0.13], ["Sb", -0.13, -0.09, -3.21], ["Sb", 2.64, 2.71, 2.64], ["Al", 4.45, -1.68, 1.34], ["Al", 1.35, -1.68, 4.45], ["Al", 1.37, 4.47, -1.66], ["Al", -1.66, 4.47, 1.37], ["Al", -1.69, 1.38, 4.46], ["Al", 4.46, 1.38, -1.69]]}}}, "notes": {"on all the methods": ["Charges from +1 to −3 were calculated, in a supercell of 54 atoms whose images lie 13.1 Å apart. There, at one mean-value k-point, away from Γ, VASP relaxed 65 defect structures with PBEsol, and then, with r²SCAN+rVV10, the best at each charge that the defect held. A relaxation stops, often at its first step in the second functional, once it is predicted to gain under 4 meV more in the first or 8 meV in the second (16 after its first step), and that gain is counted. One that runs out of steps may have up to 50 meV left. The size correction (after Kumagai and Oba) uses a static permittivity of 11.5. Of the structures in PBEsol, 32 began from random distortions, at charges of +1, 0, −1 and −2. Where PBEsol left other forms near the best there, the lowest few were relaxed in r²SCAN+rVV10 too. Last, four in PBEsol began from the best structure of a nearby charge. That stage, with its finds carried to nearby charges, lowered the first supercell's own state by 0.34 eV at −1, 0.55 eV at −2 and 0.19 eV at −3.", "Only the nearest neighbours are listed, so longer bonds may be left out.", "Every value leaves out spin–orbit coupling, which in r²SCAN+rVV10 narrows the host's gap by 0.21 eV (14%).", "The host was relaxed with its symmetry kept. On a coarser k-mesh that both codes took, VASP's gap with the supercell's PAW files differs from our DFT code's in HSE06 by +0.052 eV (+3.0%), and in DD-RSH-CAM by +0.204 eV (+11.4%). The conduction-band bottom is set by our DFT code's gap, so depths below it from VASP's cells would change by as much against VASP's own.", "DD-RSH-CAM's share of exact exchange comes from the electronic permittivity in r²SCAN, and wasn't made self-consistent. Fitted to the screening in the random-phase approximation on r²SCAN's bands, its inverse range is 1.14 Å⁻¹.", "The search can still miss a lower structure. In 91 settled defects of a random sample, twelve further random starting structures at each charge that they held lowered the least energy at some Fermi level by over 0.1 eV in 11, in r²SCAN's first supercell. The median of those falls was 0.4 eV (17% of the gap), and the largest 1.9 eV. Counting unstable charges too, 27 of 424 states fell by over 0.1 eV. This record's values include no such further random structures.", "At a charge of −1 and −3, the stage with random starts replaced the search's earlier state, for a gain of under 0.5 eV. That earlier state didn't go on to any larger supercell or hybrid, where it could be the lower. ", "To scale any error here, 0.1 eV is 5.7% of this crystal's gap in HSE06. The tests and other runs of ours that the methods' notes cite mostly used earlier builds of the programs."], "on r²SCAN+rVV10": ["Aligned by the mean electrostatic potential, HSE06's valence-band top lies 0.26 eV below r²SCAN+rVV10's, and its conduction-band bottom 0.07 eV above r²SCAN+rVV10's, whose gap is 1.42 eV with the supercell's settings. Unless it is said below, a deep level stays put while those edges move, so its depth changes by that edge's shift.", "With r²SCAN+rVV10, VASP also relaxed the states that are stable or nearly so in a larger supercell, of 128 atoms whose images lie 17.4 Å apart, and corrected them likewise. That changed their energies by +0.03 eV at +1, +0.01 eV at 0, +0.05 eV at 0 with the electron trapped, +0.09 eV at −1 and 0.00 eV at −2. In that cell they and the perfect crystal were last relaxed with four k-points in place of one, which by itself changed their energies by up to 0.03 eV, except that a state with a trapped or a widely spread carrier kept one, and takes that change from a state without it. The results include those changes, while the structures and the relaxation that follows a capture are the first cell's. Any other charge takes the change of the nearest one that was repeated without a trapped carrier. Counting from the valence-band top, the first cell alone gave (+1/0) at 0.93 eV; (0/−1) unsettled at 1.26 eV.", "At a charge of +1, it has 4 Sb at 2.81 Å, where Al had 4 Sb at 2.67 Å. At a charge of 0, with one unpaired electron and 83% of the atoms' spin on one Zr, it has 4 Sb at 2.81 to 2.83 Å, where Al had 4 Sb at 2.67 Å. At a charge of −1, with two unpaired electrons and 81% of the atoms' spin on one Zr, it has 3 Al at 2.87 to 2.90 Å and 6 Sb at 2.91 to 3.21 Å, where Al had 4 Sb at 2.67 Å (of which 1 Sb is now 4.62 Å away), and lies 2.4 Å off the site.", "At a charge of 0 the defect can capture a hole from the valence-band top, which frees 0.94 eV. The atoms then move, by 1.2 amu^½ Å in mass-weighted distance, and give 0.08 eV to phonons, so the emission peaks at 0.86 eV. Of that relaxation, 0.03 eV is the correction for the cell's size, mostly for the ions' polarisation beyond it. The motion and its forces are only those within the cell. They relax too little within the cell for the phonons' energy to be told from noise, but by a classical estimate the band is 0.16 eV wide at half its height at 300 K. As it came, that energy is 36 meV, for a Huang–Rhys factor of 2.4, which is only for information. The two states' parabolas cross 2.2 eV up, which is the classical barrier to capture without light. Any error in HSE06's gap passes into these energies. This isn't the light of a transition within Zr's own d or f shells, which wasn't calculated. With so little relaxation the barrier can't be told from noise either. In our tests of an earlier version of this method in GaN, emission peaks were 0.15 to 0.9 eV too low, or 4 to 26% of its gap.", "Where Zr has a partly filled d or f shell, its levels are less sure, since r²SCAN misplaces such a shell.", "The chemical potentials rest on energies at 0 K in r²SCAN+rVV10, by our DFT code, of the elements, the host and any competing phases, each relaxed within its symmetry and searched for lower magnetic states in small cells. Those phases were picked from lists of known and predicted crystals by earlier calculations and learned potentials' estimates, so one may have been missed. Unmeasured cells that seem to be only the host with a little of the guest weren't counted.", "The formation energy depends only on the difference between the two chemical potentials, and other pairs may give the same.", "The potentials depend on a compound of which our lists have no measured structure. If it isn't really so stable, the defect would usually cost less.", "At a charge of −1 it has moved so far that it is really an interstitial beside a vacancy."], "on HSE06": ["Our DFT code then relaxed the perfect cell and seven of the defect's structures in HSE06, on the same lattice but without dispersion forces. The perfect cell's atoms hardly moved. The valence-band top is the perfect cell's highest level, moved by HSE06's step from its k-point to the true top, and the gap of 1.8 eV is HSE06's by our DFT code.", "At each structure's end our DFT code searched for a lower electronic state, with the net spin free. The atoms were held in that search, so it can miss a state that is lower only once they have moved. For the states that count it found none more than 0.03 eV lower.", "With r²SCAN+rVV10, VASP also relaxed the states that are stable or nearly so in a larger supercell, of 128 atoms whose images lie 17.4 Å apart, and corrected them likewise. That changed their energies by +0.03 eV at +1, +0.01 eV at 0, +0.09 eV at −1 and 0.00 eV at −2. In that cell they and the perfect crystal were last relaxed with four k-points in place of one, which by itself changed their energies by up to 0.03 eV, except that a state with a trapped or a widely spread carrier kept one, and takes that change from a state without it. HSE06 wasn't run in that cell, and its energies at those charges are given the same changes. Any other charge takes the change of the nearest one that was repeated without a trapped carrier. Where its own electron is spread and not trapped, that state takes the change of the one without it.", "As the Fermi level rises through the gap, the defect's charge goes from +1 to 0, then −1. (+1/0) lies 0.80 eV above the valence-band top and 0.96 eV below the conduction-band bottom. (0/−1) lies 1.38 eV above the valence-band top and 0.38 eV below the conduction-band bottom.", "Counting from the valence-band top, the study from r²SCAN+rVV10's energies, in the same gap, has (+1/0) at 0.94 eV; (0/−1) at 1.30 eV.", "At a charge of +1, it has 4 Sb at 2.79 Å, where Al had 4 Sb at 2.67 Å. At a charge of 0, with one unpaired electron and 74% of the atoms' spin on one Zr, it has 4 Sb at 2.79 to 2.82 Å, where Al had 4 Sb at 2.67 Å. At a charge of −1, with two unpaired electrons and 53% of the atoms' spin on one Zr, it has 3 Al at 2.87 to 2.90 Å and 6 Sb at 2.91 to 3.21 Å, where Al had 4 Sb at 2.67 Å (of which 1 Sb is now 4.62 Å away), and lies 2.4 Å off the site.", "The defect's own relaxation in HSE06 gained 0.00 eV at +1, 0.00 eV at 0, 0.00 eV at −1, 0.02 eV at −2 and 0.02 eV at −3.", "At a charge of +1 the defect can capture an electron from the conduction-band bottom, which frees 0.96 eV. The atoms then move, by 0.9 amu^½ Å in mass-weighted distance, and give 0.08 eV to phonons, so the emission peaks at 0.88 eV. They relax too little within the cell for the phonons' energy to be told from noise, but by a classical estimate the band is 0.15 eV wide at half its height at 300 K. As it came, that energy is 35 meV, for a Huang–Rhys factor of 2.4, which is only for information. The two states' parabolas cross 2.4 eV up, which is the classical barrier to capture without light. Any error in HSE06's gap passes into these energies. This isn't the light of a transition within Zr's own d or f shells, which wasn't calculated. With so little relaxation the barrier can't be told from noise either. This hybrid's light, as it's calculated here, wasn't checked against measurement.", "Where Zr has a partly filled d or f shell, its levels are less sure, since its starting structures and spins come from semilocal functionals, and a hybrid too can misplace such a shell.", "At a charge of −1 it has moved so far that it is really an interstitial beside a vacancy."], "on DD-RSH-CAM": ["Our DFT code then relaxed the perfect cell and seven of the defect's structures in DD-RSH-CAM, on the same lattice but without dispersion forces. The perfect cell's atoms hardly moved. The valence-band top is the perfect cell's highest level, moved by DD-RSH-CAM's step from its k-point to the true top, and the gap of 1.8 eV is DD-RSH-CAM's by our DFT code. DD-RSH-CAM's share of exact exchange falls from 100% at short range to 10% at long range, which is the inverse of the crystal's electronic permittivity, and is half way between at 0.4 Å.", "At each structure's end our DFT code searched for a lower electronic state, with the net spin free. The atoms were held in that search, so it can miss a state that is lower only once they have moved. For the states that count it found none more than 0.03 eV lower.", "With r²SCAN+rVV10, VASP also relaxed the states that are stable or nearly so in a larger supercell, of 128 atoms whose images lie 17.4 Å apart, and corrected them likewise. That changed their energies by +0.03 eV at +1, +0.01 eV at 0, +0.09 eV at −1 and 0.00 eV at −2. In that cell they and the perfect crystal were last relaxed with four k-points in place of one, which by itself changed their energies by up to 0.03 eV, except that a state with a trapped or a widely spread carrier kept one, and takes that change from a state without it. DD-RSH-CAM wasn't run in that cell, and its energies at those charges are given the same changes. Any other charge takes the change of the nearest one that was repeated without a trapped carrier. Where its own electron is spread and not trapped, that state takes the change of the one without it.", "As the Fermi level rises through the gap, the defect's charge goes from +1 to 0, then −1, then −2. (+1/0) lies 0.83 eV above the valence-band top and 0.96 eV below the conduction-band bottom. (0/−1) lies 1.30 eV above the valence-band top and 0.50 eV below the conduction-band bottom. (−1/−2) lies 1.77 eV above the valence-band top and 0.02 eV below the conduction-band bottom.", "Counting from the valence-band top, the study from r²SCAN+rVV10's energies, in HSE06's gap of 1.8 eV, has (+1/0) at 0.94 eV; (0/−1) at 1.30 eV. That puts (+1/0) 0.81 eV and (0/−1) 0.45 eV below HSE06's conduction-band bottom.", "At a charge of +1, it has 4 Sb at 2.79 Å, where Al had 4 Sb at 2.67 Å. At a charge of 0, with one unpaired electron and 74% of the atoms' spin on one Zr, it has 4 Sb at 2.79 to 2.82 Å, where Al had 4 Sb at 2.67 Å. At a charge of −1, with two unpaired electrons and 53% of the atoms' spin on one Zr, it has 3 Al at 2.88 to 2.91 Å and 6 Sb at 2.90 to 3.20 Å, where Al had 4 Sb at 2.67 Å (of which 1 Sb is now 4.60 Å away), and lies 2.4 Å off the site. At a charge of −2, with three unpaired electrons and 49% of the atoms' spin on one Zr, it has 3 Al at 2.81 to 2.85 Å and 6 Sb at 2.97 to 3.10 Å, where Al had 4 Sb at 2.67 Å (of which 1 Sb is now 4.73 Å away), and lies 2.6 Å off the site.", "The defect's own relaxation in DD-RSH-CAM gained 0.00 eV at +1, 0.00 eV at 0, 0.00 eV at −1, 0.02 eV at −2 and 0.02 eV at −3.", "At a charge of +1 the defect can capture an electron from the conduction-band bottom, which frees 0.96 eV. The atoms then move, by 1.0 amu^½ Å in mass-weighted distance, and give 0.08 eV to phonons, so the emission peaks at 0.88 eV. They relax too little within the cell for the phonons' energy to be told from noise, but by a classical estimate the band is 0.15 eV wide at half its height at 300 K. As it came, that energy is 35 meV, for a Huang–Rhys factor of 2.3, which is only for information. The two states' parabolas cross 2.4 eV up, which is the classical barrier to capture without light. Any error in DD-RSH-CAM's gap passes into these energies. This isn't the light of a transition within Zr's own d or f shells, which wasn't calculated. With so little relaxation the barrier can't be told from noise either. This hybrid's light, as it's calculated here, wasn't checked against measurement.", "Where Zr has a partly filled d or f shell, its levels are less sure, since its starting structures and spins come from semilocal functionals, and a hybrid too can misplace such a shell. That near the conduction-band bottom, and at so high a charge, (−1/−2) may not lie in the gap at all, given the error of the correction for the cell's size.", "At a charge of −1 and −2 it has moved so far that it is really an interstitial beside a vacancy."]}, "run_times": ["HSE06 single point, with a search for lower states, in our DFT code, 2 runs (54 atoms): 125 to 518 s each on 8 vCPUs (AMD EPYC, Intel Xeon).", "HSE06 relaxation, with a search for lower states, in our DFT code, 8 runs (54 atoms): 87 to 1,630 s each on 8 vCPUs (AMD EPYC, Intel Xeon).", "HSE06 band edges of the host in our DFT code (2 atoms): 5 s on 16 vCPUs (AMD EPYC).", "DD-RSH-CAM single point, with a search for lower states, in our DFT code, 2 runs (54 atoms): 146 to 1,204 s each on 8 vCPUs (AMD EPYC, Intel Xeon).", "DD-RSH-CAM relaxation, with a search for lower states, in our DFT code, 8 runs (54 atoms): 109 to 1,885 s each on 8 vCPUs (AMD EPYC, Intel Xeon).", "DD-RSH-CAM band edges of the host in our DFT code (2 atoms): 6 s on 16 vCPUs (AMD EPYC).", "HSE06 single point of a reference in our DFT code, 2 runs (1 to 2 atoms): 11 to 18 s each on 8 vCPUs (AMD EPYC).", "r²SCAN+rVV10 single point, with a search for lower states, in our DFT code, 4 runs (54 atoms): 56 to 158 s each on 8 vCPUs (Intel Xeon).", "r²SCAN+rVV10 single point of a reference in our DFT code, 2 runs (1 to 2 atoms): 4 to 7 s each on 8 vCPUs (AMD EPYC, Intel Xeon).", "G₀W₀ of the host in our DFT code (2 atoms): 7 s on 16 vCPUs (AMD EPYC).", "G₀W₀ of a doped supercell in our DFT code (54 atoms): 65 s on 16 vCPUs (AMD EPYC)."]}